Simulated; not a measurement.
{"formula": "EuAmZrVO6", "space_group": "Cm", "property": "Bader charges", "method": {"name": "r²SCAN+U (U = 1 eV on V), with Bader's analysis of the density", "program": "our DFT code", "known_error": "In our tests on over 100 crystals, our DFT code's and VASP's mean charges of an element differed by 0.01 e in the median, and by about 0.3 e at most, in perchlorates, where our DFT code's match a calculation with all the electrons."}, "notes": ["A Bader charge is not an oxidation state: in a salt it's usually smaller, and in an alloy it also counts how the atoms share the space.", "Our own script averages the atoms' charges, and gives any maximum of the density on a bond between two like atoms of a non-metal or metalloid to those atoms.", "Electrons between the atoms, as in an electride, count as an atom's unless the density has a maximum there.", "The values leave out spin–orbit coupling.", "The remaining notes are on the crystal's structure and ground state.", "Nearly all the compounds of Am from which the hull is built are copies of like elements' compounds, so a missing competing phase is likelier than usual.", "r²SCAN can make the volume of a compound of divalent Eu 5% too small.", "A partly filled 5f shell has several states in r²SCAN, and a calculation can end in one that is up to 0.1 eV per atom above the lowest, with another gap and another ranking of the magnetic orders. In our tests against measurement, r²SCAN bound trivalent americium too weakly, by about 0.8 eV for each Am atom, and tetravalent by 0.4. So it can make americium divalent where it really isn't.", "The ground state's moments on americium are the spins alone, without the orbital moments that spin–orbit coupling brings. In trivalent americium, the usual kind, the orbital moment cancels the spin, so americium may really have no moment.", "r²SCAN+U can choose the wrong magnetic order, or give one to a crystal that really has none.", "With a U, an order of the d orbitals can distort a crystal far more than it really does."], "caution": "The crystal's structure or ground state is in some doubt; see the notes after the results.", "structure": {"cell": {"a": 9.745, "b": 5.622, "c": 5.704, "beta": 125.34}, "sites": [["Eu", "2a", 0, 0, 0], ["Am", "2a", 0.4938, 0, 0.4627], ["Zr", "2a", 0.2472, 0, 0.7334], ["V", "2a", 0.7478, 0, 0.2349], ["O", "2a", 0.5017, 0, 0.8934], ["O", "2a", 0.9932, 0, 0.5705], ["O", "4b", 0.1942, 0.2566, 0.4283], ["O", "4b", 0.3008, 0.252, 0.0453]], "relaxed_in": "r²SCAN+U (U = 1 eV on V)", "starting_structure": "a guess, made by putting other elements into another crystal's structure, with its cell estimated from like compounds, by learned potentials and a fit to DFT's volumes"}, "values": {"mean_charges_e": {"Eu": 1.77, "Am": 1.89, "Zr": 2.59, "V": 1.98, "O": -1.37}, "mean_basin_volumes_Å3": {"Eu": 16.6, "Am": 18.3, "Zr": 9.7, "V": 7.7, "O": 12.5}}, "ground_state": {"method": "r²SCAN+U", "program": "our DFT code", "energy_above_hull_meV_per_atom": 18, "magnetic_order": "ferromagnetic", "kind_of_order_is_decided_in_this_method": false}, "notes_on_the_results": {"notes": ["The remaining notes are on the crystal's structure and ground state.", "The crystal's relaxation began in space group F-43m with 10 atoms in the primitive cell, and didn't keep that symmetry.", "The magnetic order is undecided, since the lowest states are too close to rank with confidence.", "r²SCAN puts europium's filled 4f states too high, which often closes a gap, and then makes its magnetic order unreliable. In that functional the crystal's electrons nearly fill whole bands, so the real one may well be a semiconductor. r²SCAN puts the filled 5f levels of americium too high and the empty ones too low, which can close a gap, and then makes its magnetic order unreliable."]}, "run_times": {"this_property": ["Our DFT code, r²SCAN+U single point with Bader charges (10 atoms, 864 k-points, spin-polarised): 4.7 min on 16 vCPUs (Intel Xeon)."]}}